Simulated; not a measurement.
{"material": "amorphous SiO₂/largely crystalline HfO₂ with an oxide layer of Pa", "family": "dipole layers between amorphous silica and largely crystalline hafnia", "design": {"dopant": "Pa", "codopant": null, "share": 50}, "added_cations_1e14_per_cm2": {"Pa": 7.26}, "method": "Learned potentials made this structure. NEP89 quenched the two films, and PET-MAD relaxed them, and then, with every mass set to 25 u, melted the middle of the stack at 5000 K, held it at 3200 K for 4.5 ps, cooled it to 1400 K in 9 ps and then to 100 K, and relaxed it. r²SCAN at 500 eV (PAW, Γ point, dipole correction) then relaxed it for up to 12 steps, towards 0.12 eV/Å. Atoms tagged 0 stayed where the potentials put them, and those tagged 2 moved as one body. The undoped stacks' and crystalline oxides' values were calculated beforehand in the DFT code, with the same PAW files. A threshold shift is the vacuum step of a blank, which is the same stack with a layer of HfO₂, less this stack's.", "check_against_measurements": "This method missed its check: for six elements, differences between mean shifts were 0.32 V off, where 0.25 was allowed and predicting no change gives 0.44. That supports a large change's direction, and not its size. The other quantities are unchecked. No measured shift was compared for Pa.", "limits": "There is no silicon channel, gate metal or fixed charge, and the layer was put at the interface by hand. The potentials have no explicit long-range electrostatics. PET-MAD's energies favour large dipoles more than r²SCAN's do, so it probably exaggerates differences between layers. The slab's free faces can set its gap. The melt's height is fixed by an assumed volume for each oxide, which the added thickness mostly repeats.", "note": "This is one small glass. Its step scatters from glass to glass by 0.6 to 1.2 V, depending on the layer, so only the mean of many is a prediction. A state's shares are as the DFT code divides it among the atoms, and another division would give other shares.", "zero_of_the_shifts": "The blank only adds HfO₂ to HfO₂, which should shift nothing, yet its vacuum step lies 0.26 ± 0.05 V from that of the stack with no layer, for an unknown cause. So the zero of these shifts is unsure by about that much, and those from the blank were mostly more negative than the measured ones.", "threshold_shift_of_all_cells_V": {"mean": -0.263, "standard_error": 0.056, "cells": 127, "mean_from_the_stack_with_no_layer": 0.001}, "r2SCAN": {"vacuum_step_hafnia_less_silica_eV": -0.892, "slab_gap_eV": 2.638, "highest_filled_state_shares": {"O": 0.95, "Si": 0.0, "Hf": 0.05, "Pa": 0.0}, "lowest_empty_state_shares": {"O": 0.1, "Si": 0.0, "Hf": 0.01, "Pa": 0.89}, "threshold_shift_V": -0.601, "largest_force_left_eV_per_angstrom": 0.105, "dopants": {"Pa": {"effective_coordination_number": 5.21, "oxygen_bond_angstrom": 2.164, "share_of_its_oxygens_on_Si": 0.29, "share_of_its_oxygens_on_Hf": 0.56}}, "Si_O_Si_bridges": 43, "oxygens_on_one_Si": 10, "O_O_bonds": 0}, "HSE06_on_that_structure": {"vacuum_step_hafnia_less_silica_eV": -0.93, "slab_gap_eV": 4.091}, "structure_from_the_learned_potentials": {"cell_angstrom": [10.5, 10.5, 30.0], "elements": "O Si Si O O Si Si O O Si O O Si O O O O O Si O O O O O O O O O Si O O Si O O O Si Si O O O Si O O O Si O O Si O O Si Si Si O Si O O O O Si O O Si Si Si O Si Si O O O O Hf Hf O Hf Hf O O O Hf Hf O O O O O O O O O O Hf O O O Hf Hf Hf O O O O O O Hf O Hf O O O O O O O O O Hf Hf Hf O O O Hf O O O Hf O O Hf Hf Hf O O Hf O O Hf O O Hf O Hf O O O Pa O O Pa O Pa Pa O O Pa O O O O Pa O O O O O Pa O O O Pa", "tags": "1000101111101001001100001010101011101111000010000101110001101010001001101211121122121222121222211212211122211212112222212111111212112122221111221111111111111111111111111111", "positions_angstrom": [[10.287, 0.33, 9.851], [2.773, 7.508, 6.209], [5.548, 6.995, 7.013], [3.584, 1.217, 7.954], [2.442, 0.762, 10.324], [3.217, 6.475, 8.72], [10.172, 4.762, 10.707], [2.594, 5.66, 12.229], [4.74, 1.006, 14.721], [7.407, 9.091, 13.28], [8.098, 2.538, 9.311], [2.497, 7.604, 7.809], [0.578, 0.906, 13.881], [8.548, 8.969, 6.051], [0.393, 4.509, 6.788], [10.389, 6.684, 14.048], [6.854, 7.806, 7.525], [10.115, 5.268, 9.151], [3.847, 1.036, 9.556], [2.99, 8.003, 12.82], [9.142, 8.653, 8.622], [6.147, 5.694, 6.252], [2.276, 0.732, 5.822], [8.913, 0.657, 7.588], [1.144, 4.051, 10.859], [10.33, 0.14, 5.444], [0.751, 0.375, 12.362], [8.212, 4.478, 7.495], [1.073, 0.031, 10.822], [4.796, 1.503, 5.672], [9.018, 3.73, 11.286], [2.027, 4.667, 6.742], [3.179, 7.127, 10.214], [8.053, 5.659, 13.526], [3.063, 0.362, 17.082], [0.05, 9.358, 9.042], [5.147, 3.857, 9.673], [9.896, 2.001, 14.228], [6.523, 9.669, 12.06], [4.561, 0.763, 19.67], [6.69, 4.342, 6.952], [7.545, 0.778, 5.328], [4.416, 7.71, 6.057], [2.776, 3.269, 6.332], [6.4, 0.269, 10.921], [5.593, 3.934, 8.095], [2.401, 5.958, 5.774], [9.656, 5.201, 7.603], [9.346, 6.672, 6.992], [4.928, 0.012, 10.23], [8.824, 0.057, 6.056], [2.672, 4.257, 11.395], [9.195, 6.662, 12.934], [1.044, 8.922, 10.29], [1.202, 10.078, 6.149], [2.55, 5.073, 8.23], [4.798, 6.534, 8.374], [9.939, 6.087, 11.602], [3.849, 4.654, 10.281], [6.364, 1.635, 6.085], [6.461, 4.158, 10.591], [6.475, 1.238, 7.667], [7.634, 3.037, 10.781], [3.366, 1.736, 6.439], [7.773, 1.135, 8.651], [0.888, 9.844, 7.74], [3.583, 6.925, 11.766], [8.456, 7.984, 7.317], [6.737, 3.186, 5.84], [5.072, 6.481, 12.233], [7.453, 10.496, 9.728], [1.851, 8.677, 5.556], [4.413, 5.424, 20.215], [4.57, 2.228, 24.246], [3.286, 3.308, 16.545], [6.414, 0.581, 18.745], [8.24, 8.768, 20.393], [2.819, 1.08, 24.67], [3.518, 3.805, 19.063], [1.53, 1.984, 19.372], [2.817, 10.145, 23.143], [6.322, 10.144, 23.141], [5.391, 1.986, 17.516], [4.57, 3.481, 22.664], [10.01, 7.534, 20.052], [6.322, 8.771, 24.611], [9.82, 8.77, 24.622], [8.081, 8.733, 22.66], [6.398, 8.206, 14.194], [2.817, 6.332, 24.672], [2.965, 7.466, 20.416], [4.57, 0.756, 22.855], [9.817, 4.89, 23.147], [8.069, 6.009, 22.852], [6.321, 1.079, 24.669], [7.002, 0.106, 16.737], [2.467, 4.913, 17.566], [4.569, 7.478, 24.243], [3.478, 1.889, 18.46], [1.061, 8.732, 22.66], [8.072, 3.483, 22.662], [9.937, 9.93, 21.013], [7.735, 7.555, 18.708], [1.139, 9.678, 18.964], [1.069, 0.76, 22.854], [2.816, 4.892, 23.15], [4.568, 6.006, 22.856], [1.006, 3.728, 20.466], [6.289, 4.686, 21.046], [6.321, 3.52, 24.617], [4.985, 8.004, 16.278], [8.072, 0.759, 22.851], [6.424, 9.767, 20.9], [9.821, 4.781, 21.062], [1.068, 3.481, 22.667], [2.815, 8.772, 24.611], [6.319, 6.331, 24.67], [8.072, 2.226, 24.245], [6.319, 4.893, 23.146], [10.243, 0.754, 19.41], [4.57, 8.731, 22.66], [8.462, 4.683, 18.768], [5.448, 7.211, 20.09], [5.72, 7.126, 17.989], [3.795, 6.274, 18.182], [9.733, 2.381, 20.411], [5.821, 4.976, 18.603], [8.071, 7.478, 24.242], [1.323, 6.057, 16.318], [9.815, 3.518, 24.621], [1.321, 8.485, 20.623], [8.687, 0.781, 15.698], [1.066, 7.48, 24.244], [8.33, 10.325, 19.163], [9.816, 6.327, 24.672], [9.82, 10.14, 23.145], [9.819, 1.075, 24.672], [1.067, 6.007, 22.856], [4.493, 9.048, 20.435], [9.006, 5.479, 16.372], [2.745, 9.922, 21.079], [8.083, 3.725, 20.54], [2.819, 3.521, 24.622], [1.068, 2.226, 24.249], [6.447, 5.852, 16.35], [10.276, 8.157, 17.072], [2.526, 8.705, 15.512], [3.5, 3.028, 14.468], [5.303, 9.202, 18.437], [2.672, 4.793, 21.118], [2.034, 6.797, 14.416], [3.227, 3.077, 12.328], [5.927, 6.005, 14.21], [10.206, 4.167, 15.218], [0.965, 5.1, 18.928], [1.592, 4.331, 14.24], [1.167, 9.712, 16.758], [1.976, 1.436, 14.473], [10.045, 0.694, 17.32], [6.914, 1.75, 11.508], [5.537, 3.91, 14.457], [9.633, 6.423, 18.16], [7.246, 2.405, 19.227], [4.611, 2.385, 9.946], [0.023, 10.213, 14.884], [7.911, 10.335, 14.161], [0.64, 3.531, 16.765], [4.884, 9.941, 15.896], [3.804, 5.806, 14.909], [8.166, 2.736, 16.088], [8.604, 8.149, 12.692], [6.824, 3.819, 17.315]]}, "structure_after_r2SCAN": {"cell_angstrom": [10.5, 10.5, 30.0], "elements": "O Si Si O O Si Si O O Si O O Si O O O O O Si O O O O O O O O O Si O O Si O O O Si Si O O O Si O O O Si O O Si O O Si Si Si O Si O O O O Si O O Si Si Si O Si Si O O O O Hf Hf O Hf Hf O O O Hf Hf O O O O O O O O O O Hf O O O Hf Hf Hf O O O O O O Hf O Hf O O O O O O O O O Hf Hf Hf O O O Hf O O O Hf O O Hf Hf Hf O O Hf O O Hf O O Hf O Hf O O O Pa O O Pa O Pa Pa O O Pa O O O O Pa O O O O O Pa O O O Pa", "tags": "1000101111101001001100001010101011101111000010000101110001101010001001101211121122121222121222211212211122211212112222212111111212112122221111221111111111111111111111111111", "positions_angstrom": [[10.306, 0.328, 9.853], [2.773, 7.508, 6.209], [5.548, 6.995, 7.013], [3.584, 1.217, 7.954], [2.455, 0.743, 10.319], [3.217, 6.475, 8.72], [10.141, 4.781, 10.705], [2.633, 5.66, 12.274], [4.789, 0.905, 14.749], [7.466, 9.166, 13.277], [8.103, 2.535, 9.309], [2.497, 7.604, 7.809], [0.644, 0.863, 13.871], [8.548, 8.969, 6.051], [0.393, 4.509, 6.788], [10.375, 6.409, 14.013], [6.854, 7.806, 7.525], [10.115, 5.268, 9.151], [3.856, 1.026, 9.551], [2.896, 8.018, 12.816], [9.142, 8.653, 8.622], [6.147, 5.694, 6.252], [2.276, 0.732, 5.822], [8.913, 0.657, 7.588], [1.127, 4.113, 10.916], [10.33, 0.14, 5.444], [0.791, 0.326, 12.354], [8.212, 4.478, 7.495], [1.095, 0.001, 10.809], [4.796, 1.503, 5.672], [9.014, 3.72, 11.288], [2.027, 4.667, 6.742], [3.173, 7.111, 10.223], [7.909, 5.743, 13.498], [3.174, 0.273, 17.068], [0.05, 9.358, 9.042], [5.138, 3.85, 9.67], [10.019, 2.01, 14.191], [6.582, 9.627, 12.008], [4.622, 0.691, 19.606], [6.69, 4.342, 6.952], [7.545, 0.778, 5.328], [4.416, 7.71, 6.057], [2.776, 3.269, 6.332], [6.418, 0.254, 10.901], [5.593, 3.934, 8.095], [2.401, 5.958, 5.774], [9.656, 5.201, 7.603], [9.346, 6.672, 6.992], [4.943, 0.004, 10.219], [8.824, 0.057, 6.056], [2.674, 4.269, 11.416], [9.15, 6.633, 12.943], [1.047, 8.898, 10.278], [1.202, 10.078, 6.149], [2.55, 5.073, 8.23], [4.798, 6.534, 8.374], [9.815, 6.126, 11.544], [3.846, 4.651, 10.293], [6.364, 1.635, 6.085], [6.459, 4.148, 10.577], [6.475, 1.238, 7.667], [7.63, 3.031, 10.775], [3.366, 1.736, 6.439], [7.773, 1.135, 8.651], [0.888, 9.844, 7.74], [3.568, 6.962, 11.784], [8.456, 7.984, 7.317], [6.737, 3.186, 5.84], [5.065, 6.598, 12.302], [7.472, 10.485, 9.713], [1.851, 8.677, 5.556], [4.545, 5.33, 20.202], [4.642, 2.268, 24.207], [3.349, 3.225, 16.52], [6.499, 0.542, 18.724], [8.312, 8.769, 20.371], [2.891, 1.119, 24.631], [3.552, 3.755, 19.047], [1.598, 1.99, 19.322], [2.889, 10.185, 23.104], [6.394, 10.184, 23.102], [5.495, 2.009, 17.549], [4.642, 3.52, 22.625], [10.082, 7.576, 20.014], [6.394, 8.811, 24.572], [9.892, 8.81, 24.583], [8.153, 8.772, 22.62], [6.428, 8.369, 14.244], [2.89, 6.372, 24.632], [2.974, 7.592, 20.24], [4.642, 0.796, 22.816], [9.889, 4.93, 23.108], [8.141, 6.048, 22.812], [6.393, 1.119, 24.63], [7.089, 0.099, 16.69], [2.542, 4.85, 17.528], [4.641, 7.518, 24.204], [3.536, 1.838, 18.417], [1.134, 8.772, 22.62], [8.144, 3.522, 22.623], [9.989, 9.98, 20.975], [7.82, 7.472, 18.716], [1.172, 9.777, 18.918], [1.141, 0.799, 22.815], [2.888, 4.931, 23.11], [4.64, 6.046, 22.817], [1.104, 3.738, 20.444], [6.381, 4.68, 21.01], [6.393, 3.56, 24.578], [5.079, 7.832, 16.198], [8.144, 0.799, 22.812], [6.497, 9.767, 20.82], [9.9, 4.809, 21.002], [1.14, 3.521, 22.628], [2.887, 8.811, 24.572], [6.391, 6.37, 24.63], [8.144, 2.266, 24.205], [6.391, 4.932, 23.107], [10.281, 0.788, 19.357], [4.643, 8.771, 22.62], [8.471, 4.663, 18.748], [5.456, 7.178, 20.045], [5.783, 7.055, 17.974], [3.872, 6.201, 18.126], [9.839, 2.401, 20.411], [5.886, 4.91, 18.593], [8.143, 7.518, 24.203], [1.382, 6.017, 16.286], [9.887, 3.558, 24.582], [1.37, 8.587, 20.586], [8.74, 0.795, 15.68], [1.138, 7.519, 24.204], [8.402, 10.28, 19.098], [9.888, 6.366, 24.632], [9.892, 10.18, 23.105], [9.891, 1.115, 24.633], [1.139, 6.047, 22.816], [4.527, 9.051, 20.388], [9.13, 5.426, 16.429], [2.812, 9.986, 21.044], [8.193, 3.704, 20.526], [2.891, 3.561, 24.583], [1.141, 2.265, 24.21], [6.533, 5.762, 16.342], [10.466, 8.127, 17.102], [2.601, 8.642, 15.525], [3.598, 2.908, 14.451], [5.412, 9.156, 18.32], [2.75, 4.852, 21.069], [2.031, 6.781, 14.428], [3.222, 3.07, 12.329], [5.88, 6.107, 14.294], [10.283, 4.126, 15.202], [1.04, 5.097, 18.888], [1.692, 4.245, 14.308], [1.258, 9.734, 16.735], [2.066, 1.344, 14.459], [10.104, 0.703, 17.271], [6.912, 1.738, 11.497], [5.493, 3.954, 14.398], [9.732, 6.396, 18.204], [7.383, 2.357, 19.198], [4.606, 2.38, 9.946], [0.063, 10.179, 14.867], [7.976, 10.458, 14.063], [0.695, 3.497, 16.767], [5.004, 9.796, 15.855], [3.81, 5.852, 14.898], [8.287, 2.743, 16.035], [8.688, 8.183, 12.809], [6.937, 3.763, 17.339]]}, "run_times": ["melt and quench of 2 cells with the learned potential PET-MAD, 64 runs (172 atoms): 2,159 to 5,336 s each on 4 vCPUs (AMD EPYC, Intel Xeon).", "r²SCAN relaxation, 128 runs (172 atoms): 265 to 5,356 s each on 16 vCPUs (AMD EPYC, Intel Xeon).", "HSE06 single point, 4 runs (172 atoms): 489 to 1,378 s each on 16 vCPUs (AMD EPYC, Intel Xeon)."]}